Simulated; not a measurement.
{"formula": "BiScS2", "space_group": "R-3m", "property": "shifts of the vibrations at Γ with pressure", "method": {"name": "harmonic modes at Γ, from force constants by perturbation theory in r²SCAN, in cells with 2% less and more volume, with the shape and atoms relaxed", "program": "The DFT code, with our own scripts for the modes and their slopes", "known_error": "In our only test on a metal, Sb, the slope was nearly twice the measured one, while in 14 insulators without moments, half of 62 measured slopes, all under 10 cm⁻¹ per GPa, were met within 0.4."}, "notes": ["A Grüneisen parameter is −d ln ν/d ln V, and a slope is that times the frequency over the bulk modulus, both at zero pressure and 0 K.", "Under 50 cm⁻¹ neither a Grüneisen parameter nor a slope counts as a value, since a small error in the forces can change them much.", "In our tests, two codes' Grüneisen parameters differed by up to 0.15 for lines above 170 cm⁻¹, and mostly by up to 0.4 for those from 90 to 150, and none under 90 was compared. For a line near 90 cm⁻¹ that pressure softens fast, they were −5.9 and −4.4.", "In our tests on 20 non-magnetic metals in r²SCAN, 1.5 times the k-points along each axis changed the highest line's Grüneisen parameter by 3% or less in 18, and by 10 and 14% in the other two.", "The k-points can move a metal's low modes far: in our tests a denser mesh raised one by half in one metal, and made a large imaginary one real in another.", "Wavevectors q are in the reciprocal axes of the conventional cell.", "The vibrations are calculated without spin–orbit coupling, which can shift them with such heavy atoms."], "caution": "Some of these results are doubtful; see the notes after them.", "values": {"highest_mode_slope_cm-1_per_GPa": 6.1, "highest_mode_gruneisen_parameter": 1.1, "least_gruneisen_parameter_of_modes_from_50_cm-1": 0.77, "modes": [{"frequency_cm-1": 42, "symmetry": "Eu", "allowed_in": "infrared", "gruneisen_parameter": null, "slope_cm-1_per_GPa": null, "kinetic_energy_and_motion": "S 37%, Bi 34%, Sc 29%"}, {"frequency_cm-1": 100, "symmetry": "A2u", "allowed_in": "infrared", "gruneisen_parameter": 5.3, "slope_cm-1_per_GPa": 8.5, "kinetic_energy_and_motion": "S 53%, Bi 33%"}, {"frequency_cm-1": 208, "symmetry": "Eg", "allowed_in": "Raman", "gruneisen_parameter": 0.77, "slope_cm-1_per_GPa": 2.6, "kinetic_energy_and_motion": "S 100%"}, {"frequency_cm-1": 247, "symmetry": "Eu", "allowed_in": "infrared", "gruneisen_parameter": 1.31, "slope_cm-1_per_GPa": 5.2, "kinetic_energy_and_motion": "Sc 57%, S 43%; stretches Sc–S"}, {"frequency_cm-1": 324, "symmetry": "A2u", "allowed_in": "infrared", "gruneisen_parameter": 1.26, "slope_cm-1_per_GPa": 6.5, "kinetic_energy_and_motion": "Sc 72%, S 27%; stretches Sc–S"}, {"frequency_cm-1": 344, "symmetry": "A1g", "allowed_in": "Raman", "gruneisen_parameter": 1.1, "slope_cm-1_per_GPa": 6.1, "kinetic_energy_and_motion": "S 100%"}], "bulk_modulus_GPa": 62, "percent_change_of_axes_for_1_percent_of_volume": {"a": 0.42, "c": 0.17}}, "structure": {"cell": {"a": 3.682, "c": 25.255}, "sites": [["Bi", "3a", 0, 0, 0], ["Sc", "3b", 0, 0, 0.5], ["S", "6c", 0, 0, 0.1101]], "relaxed_in": "r²SCAN", "starting_structure": "a calculated one from the Alexandria database"}, "ground_state": {"method": "r²SCAN", "program": "dft", "energy_above_hull_meV_per_atom": 50, "magnetic_order": "none"}, "notes_on_the_results": {"notes": ["If it's really a metal, free electrons largely hide the infrared lines.", "Its harmonic spectrum, by frozen waves, has a mode of 53i cm⁻¹ at q = (1/2, 0, 1/2), so the crystal may distort at 0 K, and all of this is for the undistorted structure."]}, "run_times": {"this_property": ["r²SCAN relaxation in a fixed cell, 5 runs (4 atoms, 2,700 k-points): from 14 s to 26 s (both of those: 2 steps) on 16 vCPUs (Intel Xeon), summing to 92 s.", "r²SCAN DFPT Γ-point phonons with their ground state, 3 runs (4 atoms, 2,700 k-points): 15 to 16 min each on 16 vCPUs (Intel Xeon), summing to 46 min.", "Together these used 13 vCPU-hours."]}}